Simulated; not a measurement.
{"formula": "K4CaBr6", "space_group": "R-3c", "property": "relaxed structure and formation energy", "method": {"name": "r²SCAN+rVV10", "program": "dft"}, "notes": ["A learned potential took the relaxation's first steps, and DFT finished it. No distortion of lower symmetry was looked for, except any that an order of spins or orbitals brings, so the crystal may be unstable against one.", "The hull is built from a list of measured and predicted phases of these elements, in the same method. Most of those were relaxed by a learned potential and then loosely by DFT, which in a few left the potential's cell as it was.", "A label such as K1 counts that element's sites, in the structure's order.", "The formation energy is relative to bcc K, fcc Ca and solid Br₂.", "Our list of phases has no other structure of this formula, so none was compared.", "The gap of a halide in r²SCAN+rVV10 is typically 25 to 35% too narrow, by our tests."], "structure": {"cell": {"a": 12.746, "c": 15.639}, "sites": [["K", "6a", 0, 0, 0.25], ["K", "18e", 0.3791, 0, 0.25], ["Ca", "6b", 0, 0, 0], ["Br", "36f", 0.033, 0.1972, 0.3936]], "relaxed_in": "r²SCAN+rVV10", "before_relaxation": {"source": "a calculated one from the Alexandria database", "space_group": "R-3c", "cell": {"a": 13.083, "c": 16.01}, "sites": [["K", "6a", 0, 0, 0.25], ["K", "18e", 0.3756, 0, 0.25], ["Ca", "6b", 0, 0, 0], ["Br", "36f", 0.0335, 0.1949, 0.3949]]}}, "values": {"formation_energy_eV_per_atom": -2.074, "energy_above_hull_meV_per_atom": 8, "cohesive_energy_eV_per_atom": 3.42, "band_gap_eV": 4.97, "gap_is_direct": false, "least_direct_gap_eV": 5.01, "density_g_per_cm3": 3.06, "volume_Å3_per_atom": 33.34, "magnetic_order": "none", "dimensions_of_bonding": 3, "is_polar": false, "nearest_neighbours_Å": {"Ca–Br": 2.86, "K–Br": 3.24}, "neighbours": {"K1": "6 Br at 3.24 Å [distorted KBr₆ trigonal prism]", "K2": "8 Br (4 at 3.40, 2 at 3.42 and 2 at 3.56 Å)", "Ca": "6 Br at 2.86 Å [CaBr₆ octahedron]", "Br": "1 Ca at 2.86 Å and 5 K at 3.24 to 3.56 Å"}, "shortest_distances_of_other_pairs_Å": {"K–Ca": 3.91}, "lowest_mixture_of_other_formulas": [{"formula": "KBr", "space_group": "Fm-3m", "share_of_atoms": 0.545, "formation_energy_eV_per_atom": -1.979, "structure_is_from": "the Materials Project"}, {"formula": "KCaBr3", "space_group": "Cmcm", "share_of_atoms": 0.455, "formation_energy_eV_per_atom": -2.205, "structure_is_from": "the Materials Project"}], "energy_above_that_mixture_meV_per_atom": 8}, "notes_on_the_results": {"notes": ["The relaxed crystal is itself among the listed phases, one from Alexandria.", "No moments survive from a start with parallel spins.", "The band gap is indirect, from a point near k = (0.05, 0.48, 0.36) to Γ. The least direct gap lies at Γ. Here k is in the reciprocal axes of the conventional cell."], "on_the_method": {"known_error": "On compounds with a large volume per atom in our tests, it missed measured formation enthalpies by 0.06 eV per atom and volumes by 1.7% on average. Its competing phases and elements may have used any of our builds. Put on one zero, their energies agreed within 0.13 meV per atom in nine of ten, but about one magnetic run in fifty ended in another state."}}, "run_times": {"relaxation_and_ground_state": ["The learned potential PET-MAD, first guess at the structure, which DFT may not use (22 atoms): 17 s on 4 vCPUs (AMD EPYC).", "r²SCAN+rVV10 single point, 2 runs (22 atoms): 22 s (54 k-points) and 44 s (3×3×3 k-mesh, spin-polarised) on 4 vCPUs (Intel Xeon).", "r²SCAN+rVV10 relaxation (22 atoms, 3×3×3 k-mesh, 5 steps): 19 s on 4 vCPUs (Intel Xeon 6975P-C).", "r²SCAN+rVV10 single point with band energies, 3 runs (22 atoms, 3×3×3 k-mesh): from 12 s (bands at 19 k-points) to 46 s (bands at 28 k-points) on 4 vCPUs, summing to 88 s.", "Together these used 13 vCPU-minutes."]}}